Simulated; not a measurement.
{"formula": "RhAu2Bi4", "space_group": "C2/m", "property": "electric field gradients and quadrupole couplings", "method": {"name": "r²SCAN+rVV10", "program": "dft", "known_error": "These runs use's own PAW data, which differ from the ground state's."}, "notes": ["Spin–orbit coupling is left out, which can move the gradients at and beside Au and Bi. In our tests it moved some heavy elements' by next to nothing, and Bi's in Bi₂Se₃ by over half."], "caution": "Some of these results are doubtful; see the notes after them.", "values": {"sites": {"Rh": {"Vzz_1e21_V_per_m2": -0.99, "asymmetry": 0.94}, "Au1": {"Vzz_1e21_V_per_m2": 7.59, "asymmetry": 0.5, "isotope": "197Au", "quadrupole_coupling_size_MHz": 100, "highest_NQR_line_MHz": 52.2}, "Au2": {"Vzz_1e21_V_per_m2": 8.18, "asymmetry": 0.46, "isotope": "197Au", "quadrupole_coupling_size_MHz": 108, "highest_NQR_line_MHz": 56.0}, "Au3": {"Vzz_1e21_V_per_m2": -12.3, "asymmetry": 0.91, "isotope": "197Au", "quadrupole_coupling_size_MHz": 162, "highest_NQR_line_MHz": 91.7}, "Bi1": {"Vzz_1e21_V_per_m2": 26.3, "asymmetry": 0.83, "Vzz_axis": "at 83° to its shortest bond (to Rh)", "isotope": "209Bi", "quadrupole_coupling_size_MHz": 268, "highest_NQR_line_MHz": 42.1}, "Bi2": {"Vzz_1e21_V_per_m2": -31.8, "asymmetry": 0.91, "Vzz_axis": "at 12° to its shortest bond (to Rh)", "isotope": "209Bi", "quadrupole_coupling_size_MHz": 325, "highest_NQR_line_MHz": 50.3}, "Bi3": {"Vzz_1e21_V_per_m2": 20.5, "asymmetry": 0.17, "Vzz_axis": "along a", "isotope": "209Bi", "quadrupole_coupling_size_MHz": 209, "highest_NQR_line_MHz": 34.7}}}, "structure": {"cell": {"a": 10.424, "b": 8.81, "c": 9.072, "beta": 123.94}, "sites": [["Rh", "4i", 0.3167, 0, 0.5514], ["Au", "2a", 0, 0, 0], ["Au", "2c", 0, 0, 0.5], ["Au", "4e", 0.25, 0.25, 0], ["Bi", "4i", 0.2971, 0, 0.8406], ["Bi", "4i", 0.3594, 0, 0.2782], ["Bi", "8j", 0.0796, 0.2035, 0.3079]], "relaxed_in": "r²SCAN+rVV10", "starting_structure": "a calculated one from the Alexandria database"}, "ground_state": {"method": "r²SCAN+rVV10", "program": "dft", "energy_above_hull_meV_per_atom": 83, "magnetic_order": "none"}, "notes_on_the_results": {"notes": ["The gradients are for atoms at rest. Vzz is the tensor's principal value of largest size. A coupling is the size of eQVzz/h, for the isotope's tabulated quadrupole moment Q (Stone, IAEA, INDC(NDS)-0833, 2021, and for Bi arXiv:2503.19488). A site's number counts its element's sites in the structure's order.", "By Löwdin's projections in the DFT code, Bi1's p orbital along the axis of Vzz holds 1.04 electrons, and the two across it 1.13 each on average; Bi2's p orbital along the axis of Vzz holds 1.06 electrons, and the two across it 1.01 each on average; Bi3's p orbital along the axis of Vzz holds 1.01 electrons, and the two across it 1.07 each on average. These counts move charge from anions to cations, so they compare only between sites with like neighbours, and to about 0.03 electron. In our tests an imbalance of under 0.2 electron followed the gradient poorly.", "The gradient at Au1, Au2 and Au3 is less sure than the known error says. Those of linear gold(I) were 11 to 38% too small, and those of square-planar gold(III) up to 1.9 mm/s off, most of all where the measured one is near zero.", "At Rh, Au1, Au2 and Au3, a coarser mesh of k-points may change the gradient by up to a quarter, or by 0.04 × 10²¹ V/m² where it is small.", "Where the asymmetry is near 1, Vzz's sign and axis say little."]}, "run_times": {"this_property": ["r²SCAN+rVV10 single point with electric field gradients (14 atoms, 576 k-points): 46 s on 16 vCPUs (Intel Xeon).", "r²SCAN+rVV10 single point with electric field gradients on a coarser k-mesh as a check (14 atoms, 288 k-points): 2.2 min on 4 vCPUs (Intel Xeon).", "r²SCAN+rVV10 single point (14 atoms, 288 k-points): 23 s on 16 vCPUs (AMD EPYC).", "Together these used 27 vCPU-minutes."]}}